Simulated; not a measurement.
{"formula": "Mg4Ag4Zn3", "space_group": "I4/mmm", "property": "electric field gradients and quadrupole couplings", "method": {"name": "r²SCAN", "program": "dft", "known_error": "In our tests on 74 crystals, 83 quadrupole couplings of various elements lay typically 10% from the measured ones, and within 25% four times in five, though small ones can be far off."}, "notes": ["The gradients are for atoms at rest. Vzz is the tensor's principal value of largest size. A coupling is the size of eQVzz/h, for the isotope's tabulated quadrupole moment Q (Stone, IAEA, INDC(NDS)-0833, 2021). A site's number counts its element's sites in the structure's order."], "caution": "Some of these results are doubtful; see the notes after them.", "values": {"sites": {"Mg1": {"Vzz_1e21_V_per_m2": -0.07, "asymmetry": 0.14, "isotope": "25Mg", "quadrupole_coupling_size_MHz": 0.349, "highest_NQR_line_MHz": 0.104}, "Mg2": {"Vzz_1e21_V_per_m2": -0.17, "asymmetry": 0.11, "isotope": "25Mg", "quadrupole_coupling_size_MHz": 0.815, "highest_NQR_line_MHz": 0.244}, "Ag1": {"Vzz_1e21_V_per_m2": null}, "Ag2": {"Vzz_1e21_V_per_m2": -2.29, "asymmetry": 0.05}, "Zn1": {"Vzz_1e21_V_per_m2": -1.29, "asymmetry": 0.05, "Vzz_axis": "along c (towards a neighbouring Ag)", "isotope": "67Zn", "quadrupole_coupling_size_MHz": 3.8, "highest_NQR_line_MHz": 1.14}, "Zn2": {"Vzz_1e21_V_per_m2": -1.88, "asymmetry": 0.02, "Vzz_axis": "along c (along its bonds to Ag and Mg)", "isotope": "67Zn", "quadrupole_coupling_size_MHz": 5.54, "highest_NQR_line_MHz": 1.66}}}, "structure": {"cell": {"a": 3.347, "c": 33.645}, "sites": [["Mg", "4e", 0, 0, 0.1822], ["Mg", "4e", 0, 0, 0.4532], ["Ag", "4e", 0, 0, 0.0945], ["Ag", "4e", 0, 0, 0.2739], ["Zn", "2a", 0, 0, 0], ["Zn", "4e", 0, 0, 0.3646]], "relaxed_in": "r²SCAN", "starting_structure": "a calculated one from the Alexandria database"}, "ground_state": {"method": "r²SCAN", "program": "dft", "energy_above_hull_meV_per_atom": 57, "magnetic_order": "none"}, "notes_on_the_results": {"notes": ["In 10²¹ V/m², Vzz comes out as −0.26 (asymmetry 0.40) at Ag1. That isn't given as a value, since it changes much with the k-points.", "At Zn1, a coarser mesh of k-points changes the gradient by 6%.", "At Zn2, a coarser mesh of k-points changes the gradient by 6%.", "At Mg1, Mg2 and Ag2, a coarser mesh of k-points may change the gradient by up to a quarter, or by 0.04 × 10²¹ V/m² where it is small.", "The remaining notes are on the crystal's structure and ground state.", "The crystal's relaxation began in space group Immm with 11 atoms in the primitive cell, and ended within 0.03 Å of the higher symmetry of space group I4/mmm."]}, "run_times": {"this_property": ["r²SCAN single point with electric field gradients (11 atoms, 960 k-points): 20 s on 16 vCPUs (AMD EPYC).", "r²SCAN single point with electric field gradients (11 atoms, 484 k-points): 39 s on 4 vCPUs (AMD EPYC).", "Together these used 7.9 vCPU-minutes."]}}